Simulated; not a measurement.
{"property": "XPS core-level shifts at a defect", "host": "germanium", "formula": "Ge", "space_group": "Fd-3m", "defect": "As on a site of Ge next to C on a site of Ge", "symbol": "As_Ge–C_Ge(-1)", "charge": -1, "series": ["Core-level shifts of As in germanium", "Core-level shifts of C in germanium", "Core-level shifts of the host's atoms around a guest on a site of Ge next to C on a site of Ge in germanium"], "method": "Every value is calculated by DFT, and not measured, in the plane-wave PAW program VASP 6.6.1. The cell has 216 sites, on the measured lattice (at 298 K, doi:10.1107/S0021889875010965), with one mean-value k-point, a cutoff of 410 eV, a finer grid for the density than usual and the PAW files As_GW, C and Ge_GW. The Ge that gets a hole has Ge_d_GW instead, whose d shell is in the valence, both with the hole and without, but not in the relaxation or the table of atoms. The start is the lowest state of this charge in an earlier search of many sites, shapes and spins, in r²SCAN and HSE06. Its relaxation is in the meta-GGA r²SCAN, as a closed shell. That state's bonds, charges and core levels are used to choose at most three atoms, within 5.5 Å of the defect. On that structure, r²SCAN, the screened hybrid HSE06 and the GGA PBEsol give each one's binding energy as the difference of two total energies (ΔSCF), without and with a whole core hole. Its electron leaves the cell, the valence electrons relax, and the atoms and the other core electrons are held. The hole has no spin, and there is no spin–orbit coupling. Such an energy holds a constant of the PAW file, so only its shift is given, from a reference in the same supercell. Our own code aligns each cell with the perfect one by its far atoms' core levels, and takes out the potential of a charged defect's images, as Kumagai and Oba's point charges (Phys. Rev. B 89, 195205) in the crystal's calculated static permittivity. Bader charges are from critic2, with the smooth valence density summed in the whole density's basins, so they can differ from all-electron ones. The warm-ups start from neutral atoms' density, which in a charged cell draws a harmless warning from VASP's mixer (BRMIX).", "definitions": "A positive shift is to a higher binding energy. It's that between two peaks of one sample, with one Fermi level, in the limit of few defects. A defect that moves the Fermi level also moves all the peaks together, which isn't counted. A charged defect's own potential is counted, with no screening by free carriers or by a nearby defect of the other sign. The initial-state part is from the Kohn–Sham core level in the ground state, and the screening part is the rest, which is negative where the electrons screen the hole better than at the reference. The final state is the one that an SCF with a closed shell reached, and there are no satellites, widths or intensities. Few atoms lie beside a dilute defect, so a shift doesn't show that its peak could be seen. A small v is a vacancy.", "lab_check": "This method missed its lab check, whose mark was a mean miss of 25%. On 36 shifts of a host's atom with one or two known bonds changed, r²SCAN's mean miss was 0.63 eV, or 56% of the measured shifts' mean size (59% in HSE06 and 52% in PBEsol). Of the 34 that were measured at 0.3 eV or more, it gave 33 the right sign and 1 almost no shift, but it gave the smaller shift of Si–H in silicon the wrong sign. All are lines of O, C, Si, Ge or As, so no metal's line was checked, and none was measured at a lone defect in a bulk crystal. They are of the same bond at a surface, at an interface or in a film, where its strain, screening and charge differ. Our shift was too large in 13 of the 14 where our defect was charged (mostly O–H), and too small in 15 of the 22 where it was neutral. On 6 shifts between two forms of a guest, mostly in heavily doped or implanted samples, r²SCAN's mean miss was 2.55 eV (89%), with every sign right. Most of that miss is from two shifts in SiO₂ between forms of opposite charge, which it made about 2.5 times too large.", "known_error": "In our tests in r²SCAN, a cell about twice as large moved 35 shifts at 16 charged defects by a mean 0.02 eV (1.5% of their mean size) and at most 0.08, and 12 shifts at 6 neutral ones by a mean 0.04 eV (6%) and at most 0.15, at a deep defect in silicon. A cutoff of 600 eV with harder PAW files for the light elements moved 20 shifts by a mean 0.01 eV (0.7%). Like atoms' core levels in the perfect cells differ by up to 0.04 eV, and mostly by under 0.01, so a shift of under 0.1 eV means little. Searching 61 defects again, with three times the random moves, found a lower state at 7 of their 183 stable charges (4%).", "notes": ["With one k-point, atoms that should be alike beside a deep defect in silicon can differ in their places and shifts, and the most shifted of them is the one given. This host's narrow gap probably gives it the same error.", "This PAW file for As freezes the shallow 3d shell that holds the hole, which can put its shifts off, above all beside O or F. "], "lines": [{"line": "As 3d", "atom": "As1", "which": "the defect's own As", "neighbours_in_r²SCAN": "3 Ge at 2.46 to 2.47 Å and 1 C at 3.04 Å", "Bader_charge_in_r²SCAN_e": -0.28, "against": "the line of As_Ge(+1) in the same crystal", "note": "With the hole in the reference the lowest empty level lies only 0.17 eV in PBEsol above the highest filled one, at this k-point. So some charge may have fallen towards that hole, or another final state may lie close by, and this shift is less sure.", "shift_eV": {"r²SCAN": -1.26, "HSE06": -1.27, "PBEsol": -1.12}, "agreement_between_methods": "The three methods agree on the sign. They span 0.15 eV, or 12% of their mean size.", "parts_in_r²SCAN_eV": {"initial_state": -1.3, "screening": 0.04}, "alignment_and_images_included_in_r²SCAN_eV": -0.32, "reference_sites_in_r²SCAN": [{"neighbours": "4 Ge at 2.49 to 2.50 Å", "Bader_charge_e": -0.42}]}, {"line": "C 1s", "atom": "C2", "which": "the defect's own C", "neighbours_in_r²SCAN": "3 Ge at 1.95 to 1.96 Å", "Bader_charge_in_r²SCAN_e": -1.23, "against": "the line of C_Ge(0) in the same crystal", "note": "With the hole the far atoms feel only part of the charge that they do of a hole in the perfect crystal (71% in HSE06 and 69% in PBEsol). So some charge may have fallen towards that hole, or another final state may lie close by, and this shift is less sure. With the hole in the reference the lowest empty level lies only 0.19 eV in PBEsol above the highest filled one, at this k-point, and the far atoms feel only part of the charge that they do of a hole in the perfect crystal (74% in PBEsol). So some charge may have fallen towards that hole, or another final state may lie close by, and this shift is less sure.", "shift_eV": {"r²SCAN": -1.86, "HSE06": -1.98, "PBEsol": -1.6}, "agreement_between_methods": "The three methods agree on the sign. They span 0.38 eV, or 21% of their mean size.", "parts_in_r²SCAN_eV": {"initial_state": -1.7, "screening": -0.16}, "alignment_and_images_included_in_r²SCAN_eV": -0.13, "reference_sites_in_r²SCAN": [{"neighbours": "4 Ge at 2.10 Å", "Bader_charge_e": -1.15}]}, {"line": "Ge 2p", "atom": "Ge3", "which": "the Ge whose bonds the defect changes most, or one of several such, which is on or near a site of its own, 1.9 Å from the nearest part of the defect", "neighbours_in_r²SCAN": "1 C at 1.95 Å and 3 Ge at 2.44 to 2.51 Å", "Bader_charge_in_r²SCAN_e": 0.45, "against": "the line of Ge in the perfect crystal", "shift_eV": {"r²SCAN": -0.13, "HSE06": -0.14, "PBEsol": -0.09}, "agreement_between_methods": "The three methods don't settle the sign, as at least one is within 0.1 eV of zero. They span 0.05 eV, or 42% of their mean size.", "parts_in_r²SCAN_eV": {"initial_state": -0.2, "screening": 0.07}, "alignment_and_images_included_in_r²SCAN_eV": -0.16, "reference_sites_in_r²SCAN": [{"neighbours": "4 Ge at 2.45 Å", "Bader_charge_e": 0.0}]}], "structure_in_r²SCAN": {"shape": "One As lies on a 4-fold site of Ge, with 3 Ge at 2.46 to 2.47 Å and 1 C at 3.04 Å. One C lies 0.70 Å from a 4-fold site of Ge, with 3 Ge at 1.95 to 1.96 Å. Those two atoms are 3.04 Å apart.", "largest_force_eV_per_Å": 0.03, "triplet_above_the_closed_shell_at_this_structure_and_k_point_eV": 0.27, "nearest_and_most_shifted_atoms": {"columns": "atom, x, y and z (Å from the defect's middle), Bader charge (e), and initial-state shift (eV; As 3d, C 1s and Ge 2p) from its own site in the perfect crystal, or for one of the defect's own atoms from its reference. The initial-state shifts of Ge are rough here, with the d shell frozen, which has moved them by up to 0.6 eV, or more than their size", "rows": ["As1 0.888 -0.870 0.870 -0.28 -1.30", "C2 -0.888 0.870 -0.870 -1.23 -1.70", "Ge3 -1.768 -0.619 -1.764 +0.45 -0.20", "Ge4 -1.768 1.764 0.620 +0.45 -0.20", "Ge5 0.616 1.759 -1.759 +0.44 -0.18", "Ge6 2.381 0.363 2.389 +0.09 -0.10", "Ge7 2.381 -2.389 -0.363 +0.09 -0.10", "Ge8 -0.371 -2.376 2.376 +0.09 -0.06", "Ge9 -3.312 3.304 -0.484 -0.01 -0.39", "Ge10 -3.312 0.484 -3.304 -0.01 -0.39", "Ge11 -0.490 3.303 -3.302 -0.01 -0.36", "Ge12 -3.195 -2.239 -0.477 -0.01 -0.13", "Ge13 -3.195 0.477 2.239 -0.01 -0.13", "Ge14 -0.473 3.185 2.236 -0.01 -0.10", "Ge15 -0.473 -2.236 -3.185 -0.01 -0.10", "Ge16 2.230 3.185 -0.466 -0.01 -0.12", "Ge17 -4.723 1.911 -1.911 -0.01 -0.26", "Ge18 -1.910 4.720 -1.907 -0.01 -0.25", "Ge19 -1.910 1.907 -4.720 -0.01 -0.25", "Ge20 -4.702 -0.939 0.939 -0.02 -0.24", "Ge21 0.938 -0.942 -4.703 -0.01 -0.23"]}, "references": {"As_Ge(+1)": "One As lies on a 4-fold site of Ge, with 4 Ge at 2.49 to 2.50 Å.", "C_Ge(0)": "One C lies on a 4-fold site of Ge, with 4 Ge at 2.10 Å."}, "primitive_cell_Å": ["0.0000 2.8289 -2.8289", "-2.8285 -2.8288 0.0000", "0.0000 2.8289 2.8289"], "supercell_matrix": [[3, 6, 3], [3, 0, 3], [3, 0, -3]], "nearest_image_Å": 17}, "run_times": ["r²SCAN relaxation in VASP, with core levels and a triplet's single point, 3 runs (216 atoms): 1,327 to 1,834 s each on 16 vCPUs (AMD EPYC).", "r²SCAN relaxation of the perfect cell in VASP, with core levels (216 atoms): 403 s on 16 vCPUs (AMD EPYC).", "r²SCAN single point in VASP, and its Bader charges in critic2, 4 runs (216 atoms): 732 to 1,566 s each on 16 vCPUs (AMD EPYC, Intel Xeon).", "r²SCAN single points without a core hole and with each, in VASP, from a semilocal warm-up, 5 runs (216 atoms): 1,169 to 3,540 s each on 16 vCPUs (AMD EPYC).", "HSE06 single point without a core hole, in VASP, from a semilocal warm-up, 6 runs (216 atoms): 1,335 to 2,892 s each on 16 vCPUs (AMD EPYC, Intel Xeon).", "HSE06 single point with a core hole, in VASP, from a semilocal warm-up, 6 runs (216 atoms): 1,923 to 2,662 s each on 16 vCPUs (AMD EPYC, Intel Xeon).", "PBEsol single points without a core hole and with each, in VASP, from a semilocal warm-up, 5 runs (216 atoms): 379 to 1,056 s each on 16 vCPUs (AMD EPYC).", "PBEsol single point without a core hole, in VASP, from a semilocal warm-up (216 atoms): 180 s on 16 vCPUs (AMD EPYC)."]}